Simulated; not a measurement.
{"formula": "Nd3NiGaSe7", "space_group": "P6_3", "property": "relaxed structure and formation energy", "method": {"name": "r²SCAN", "program": "our DFT code", "known_error": "On compounds of trivalent lanthanides with 4f in the core in our tests, it missed measured volumes by 1.5% and five formation enthalpies by 0.1 eV per atom on average. Its competing phases and elements may have used any of our builds. Put on one zero, their energies agreed within 0.13 meV per atom in nine of ten, but about one magnetic run in fifty ended in another state."}, "notes": ["A learned potential took the relaxation's first steps, and DFT finished it. No distortion of lower symmetry was looked for, except any that an order of spins or orbitals brings, so the crystal may be unstable against one.", "The hull is built from a list of measured and predicted phases of these elements, in the same method. Most of those were relaxed by a learned potential and then loosely by DFT, which in a few left the potential's cell as it was.", "A label such as Se1 counts that element's sites, in the structure's order.", "Our list of phases has no other structure of this formula, so none was compared.", "Nd is calculated as trivalent, with its 4f electrons held in the core, so their moment and levels are left out. Its PAW file is pslibrary's, regenerated with an added f projector that was set by agreement with VASP.", "Holding 4f in the core leaves false steps in formation energy from one lanthanide to the next. The energy above the hull mostly cancels these steps. A frozen 4f shell overstates the lanthanides' contraction. In our r²SCAN tests against measured cells, insulators' volumes were typically 2% too large with Pr or Nd and 1 to 2% too small with Dy to Tm, against 0.5% too large with Y, La or Lu.", "Its gap is called direct or indirect in the zone of the magnetic cell, which is twice as large as the crystal's primitive cell and folds its bands.", "r²SCAN can choose the wrong magnetic order, or give one to a crystal that really has none."], "caution": "Some of these results are doubtful; see the notes after them.", "values": {"formation_energy_eV_per_atom": -1.594, "energy_above_hull_meV_per_atom": 0, "band_gap_eV": 1.33, "gap_is_direct": false, "least_direct_gap_eV": 1.39, "density_g_per_cm3": 6.21, "volume_Å3_per_atom": 24.81, "magnetic_order_without_4f_moments": "antiferromagnetic", "kind_of_order_is_decided_in_this_method": true, "net_moment_without_4f_moments_μB_per_formula_unit": 0.0, "dimensions_of_bonding": 3, "is_polar": true, "nearest_neighbours_Å": {"Ga–Se": 2.38, "Ni–Se": 2.56, "Nd–Se": 2.95}, "neighbours": {"Nd": "8 Se (7 at 2.95 to 3.27 and 1 at 3.96 Å), 2 Ni at 3.54 and 3.97 Å and 1 Ga at 3.78 Å [1 more Se at 4.08 Å]", "Ni": "6 Se (3 at 2.56 and 3 at 2.68 Å) [NiSe₆ octahedron, angles 83 to 95°]", "Ga": "4 Se (1 at 2.38 and 3 at 2.40 Å) [GaSe₄ tetrahedron, angles 105 to 113°]", "Se1": "1 Ga at 2.38 Å and 3 Nd at 2.95 Å", "Se2": "1 Ga at 2.40 Å and 4 Nd (3 at 2.99 to 3.27 and 1 at 3.96 Å)", "Se3": "2 Ni at 2.56 and 2.68 Å (77° apart) and 3 Nd (1 at 2.96, 1 at 2.99 and 1 at 3.00 Å)"}, "shortest_distances_of_other_pairs_Å": {"Ni–Ni": 3.28}, "lowest_mixture_of_other_formulas": [{"formula": "Nd2Se3", "space_group": "Pnma", "share_of_atoms": 0.625, "formation_energy_eV_per_atom": -2.213, "structure_is_by_analogy": true}, {"formula": "NiGa2Se4", "space_group": "P-3m1", "share_of_atoms": 0.292, "formation_energy_eV_per_atom": -0.619, "structure_is_from": "our own calculations"}, {"formula": "NiSe", "space_group": "P6_3/mmc", "share_of_atoms": 0.083, "formation_energy_eV_per_atom": -0.348, "structure_is_from": "the Materials Project"}], "energy_above_that_mixture_meV_per_atom": -2}, "structure": {"cell": {"a": 10.238, "c": 6.559}, "sites": [["Nd", "6c", 0.1628, 0.3763, 0], ["Ni", "2a", 0, 0, 0.1744], ["Ga", "2b", "1/3", "2/3", 0.5797], ["Se", "2b", "1/3", "2/3", 0.2163], ["Se", "6c", 0.086, 0.5611, 0.7246], ["Se", "6c", 0.1018, 0.23, 0.4101]], "relaxed_in": "r²SCAN", "before_relaxation": {"source": "a calculated one from the Materials Project", "space_group": "P6_3", "cell": {"a": 10.279, "c": 6.514}, "sites": [["Nd", "6c", 0.1566, 0.373, 0], ["Ni", "2a", 0, 0, 0.1921], ["Ga", "2b", "1/3", "2/3", 0.5785], ["Se", "2b", "1/3", "2/3", 0.21], ["Se", "6c", 0.0845, 0.5644, 0.7273], ["Se", "6c", 0.0982, 0.2301, 0.4247]]}}, "notes_on_the_results": {"notes": ["Through its 8 Se, Nd shares faces with 2 Nd and 1 Ni, edges with 4 Nd, 1 Ni and 1 Ga, and corners with 6 Nd, 1 Ni and 3 Ga. Through its 6 Se, Ni shares faces with 3 Nd and 2 Ni, edges with 3 Nd, and corners with 3 Nd. Through its 4 Se, Ga shares edges with 3 Nd, and corners with 9 Nd.", "The formation energy is relative to double hcp Nd, ferromagnetic fcc Ni, α-Ga and trigonal Se.", "The relaxed crystal is itself among the listed phases, one from the Materials Project, and the Materials Project or the COD lists a sample in its space group.", "Without a U, the gap in r²SCAN of a compound with moments on an open d shell can be several times too narrow."]}, "run_times": {"relaxation_and_ground_state": ["The learned potential PET-OMat, first guess at the structure, which DFT may not use (24 atoms): 14 s on 4 vCPUs (Intel Xeon).", "Our DFT code, r²SCAN single point (24 atoms, 36 k-points, spin-polarised): 84 s on 4 vCPUs (Intel Xeon 6975P-C).", "Our DFT code, r²SCAN single point, 2 runs (spin-polarised): 56 s (24 atoms, 96 k-points) and 2.6 min (48 atoms, 48 k-points) on 16 vCPUs (Intel Xeon).", "Our DFT code, r²SCAN relaxation (24 atoms, 36 k-points, spin-polarised, 6 steps): 78 s on 16 vCPUs (AMD EPYC).", "Our DFT code, r²SCAN single point (24 atoms, 36 k-points, light settings): 30 s on 4 vCPUs (AMD EPYC).", "Our DFT code, r²SCAN single point, 7 runs (spin-polarised, light settings): from 16 s (24 atoms, 36 k-points) to 2.7 min (48 atoms, 32 k-points) on 16 vCPUs (AMD EPYC), summing to 7.8 min.", "Our DFT code, r²SCAN single point with band energies, 2 runs (48 atoms, 48 k-points, spin-polarised): 4.2 min (bands at 31 k-points) and 7.5 min (bands at 33 k-points) on 16 vCPUs (Intel Xeon).", "Together these used 6.6 vCPU-hours."]}}